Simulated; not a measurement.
{"formula": "PaHSeI", "space_group": "R3m", "property": "electric field gradients and quadrupole couplings", "method": {"name": "r²SCAN+rVV10", "program": "dft", "known_error": "In our tests on 74 crystals, none a known magnet or with a U, 83 quadrupole couplings lay typically 10% from the measured ones, but small ones can be far off, and in four salts with nearly degenerate d orbitals Fe's Mössbauer splittings were mostly 1.6 to 3 times too large."}, "notes": ["The gradients are for atoms at rest. Vzz is the tensor's principal value of largest size. A coupling is the size of eQVzz/h, for the isotope's tabulated quadrupole moment Q (Stone, IAEA, INDC(NDS)-0833, 2021).", "Spin–orbit coupling is left out, which can move the gradients at and beside Pa and I. In our tests it moved some heavy elements' by next to nothing, and Bi's in Bi₂Se₃ by over half.", "The gradients are those of the magnetic state, whose order, uneven filling of the orbitals or slight distortion can give a site a gradient or an asymmetry that the structure's symmetry forbids. Where it makes a site's atoms differ, the largest is given. An NQR line leaves out the hyperfine field of that order, which would split it.", "Our tests had no ²H.", "The remaining notes are on the crystal's structure and ground state.", "Few compounds of Pa have been made, so a missing competing phase is likelier than usual.", "A partly filled 5f shell has several states in r²SCAN, and a calculation can end in one that is up to 0.1 eV per atom above the lowest, with another gap and another ranking of the magnetic orders.", "r²SCAN puts the filled 5f levels of protactinium too high and the empty ones too low, which can close a gap, and then makes its magnetic order unreliable.", "r²SCAN+rVV10 can give a metal moments that are too large, or that the real one lacks, and can choose the wrong order."], "caution": "Some of these results are doubtful; see the notes after them.", "values": {"sites": {"Pa": {"Vzz_1e21_V_per_m2": null}, "H": {"Vzz_1e21_V_per_m2": -0.43, "asymmetry": 0.0, "isotope": "2H", "quadrupole_coupling_size_MHz": 0.03, "highest_NQR_line_MHz": 0.022}, "Se": {"Vzz_1e21_V_per_m2": 3.05, "asymmetry": 0.0}, "I": {"Vzz_1e21_V_per_m2": 5.57, "asymmetry": 0.0, "Vzz_axis": "along c", "isotope": "127I", "quadrupole_coupling_size_MHz": 92.6, "highest_NQR_line_MHz": 27.8}}}, "structure": {"cell": {"a": 3.983, "c": 21.541}, "sites": [["Pa", "3a", 0, 0, 0], ["H", "3a", 0, 0, 0.341], ["Se", "3a", 0, 0, 0.588], ["I", "3a", 0, 0, 0.7703]], "relaxed_in": "r²SCAN+rVV10", "starting_structure": "a calculated one from the Alexandria database"}, "ground_state": {"method": "r²SCAN+rVV10", "program": "dft", "energy_above_hull_meV_per_atom": 0, "magnetic_order": "ferromagnetic", "kind_of_order_is_decided_in_this_method": false}, "notes_on_the_results": {"notes": ["In 10²¹ V/m², Vzz comes out as +40.5 (asymmetry 0.00) at Pa. That isn't given as a value, since the f shell may be partly filled, and this calculation can't be relied on for which of its orbitals are filled.", "By Löwdin's projections, I's p orbital along the axis of Vzz holds 1.65 electrons, and the two across it 1.69 each on average. These counts move charge from anions to cations, so they compare only between sites with like neighbours, and to about 0.03 electron. In our tests an imbalance of under 0.2 electron followed the gradient poorly.", "At H and Se, a coarser mesh of k-points may change the gradient by up to a quarter, or by 0.04 × 10²¹ V/m² where it is small.", "The remaining notes are on the crystal's structure and ground state.", "The ground state's moments on protactinium are the spins alone, without the orbital moments that spin–orbit coupling brings. The real moments on protactinium, and their order, may be quite different, or they may vanish.", "The magnetic order is undecided, since the lowest states are too close to rank with confidence.", "Spin–orbit coupling takes the ground state's density of states at the Fermi level from 0.47 to 0.60 per eV per atom."]}, "run_times": {"this_property": ["r²SCAN+rVV10 single point with electric field gradients, 2 runs (4 atoms, spin-polarised): 62 s (4,624 k-points) and 3.3 min (10,976 k-points) on 16 vCPUs (AMD EPYC).", "r²SCAN+rVV10 single point (4 atoms, 3,136 k-points, spin-polarised): 50 s on 16 vCPUs (AMD EPYC).", "Together these used 82 vCPU-minutes."]}}